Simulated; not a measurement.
{"formula": "Ru2PdGa4", "space_group": "I4/mmm", "property": "orbital make-up of the electronic states", "method": {"name": "r²SCAN, with Löwdin's projections of the states", "program": "our DFT code", "known_error": "In our tests on 61 crystals, our DFT code and VASP agreed within 0.05 eV on a centre and 1 point on a share nine times in ten, but another choice of orbitals often changes a share by 10 to 60% of itself, and typically moves a centre by 0.1 eV, or by 0.3 for an early metal's d and 0.7 for a metal's p."}, "notes": ["Our DFT code projects the states on free atoms' orbitals, made orthogonal by Löwdin's method, and our own script averages over energy, so counts and shares are approximate.", "A shell's centre is the mean energy of the middle 80% of its filled states, over all its element's atoms, and its marks are the means around their 10% and 90% points. Its count includes its share of the bonds, so a formally empty shell has one too.", "Energies are from the Fermi level, and states are counted down to −12 eV, or −17 for Ga 4s and Ga 4p. A shell may have gaps between its marks, so its centre is a mean and needn't be a level. Weight in a distant band can pull a mark far out, and the centre too.", "Densities of states are of both spins, and are converged to about 5%, except beside narrow peaks and in dips. Those at the Fermi level are averaged over about 0.1 eV, so beside a steep edge they take in its tail.", "The rest of the states lies in shells that aren't named, such as most elements' outer s, or in no orbital, as between the atoms. Most metals' empty p shells aren't projected on, so their neighbours' counts and shares take in part of that weight."], "values": {"filled_shells": {"Ru 4d": {"electrons_per_atom": 7.5, "centre_eV": -2.54, "lower_mark_eV": -5.5, "upper_mark_eV": -0.9}, "Pd 4d": {"electrons_per_atom": 9.3, "centre_eV": -4.24, "lower_mark_eV": -6.3, "upper_mark_eV": -2.2}, "Ga 4s": {"electrons_per_atom": 1.0, "centre_eV": -7.63, "lower_mark_eV": -9.9, "upper_mark_eV": -4.1}, "Ga 4p": {"electrons_per_atom": 2.0, "centre_eV": -4.29, "lower_mark_eV": -8.4, "upper_mark_eV": -1.3}}, "states_at_the_fermi_level_per_eV_per_atom": 0.4, "mean_states_per_eV_per_atom_in_ranges_from_the_fermi_level": {"−1.5 to 0 eV": 0.48, "−0.3 to 0 eV": 0.41, "0 to 0.3 eV": 0.33, "0 to 1.5 eV": 0.4}, "shares_at_the_fermi_level_percent": {"Ru 4d": 50, "Ga 4p": 32, "Pd 4d": 8, "Ga 4s": 5, "the rest": 5}, "states_at_the_fermi_level_per_eV_per_atom_of_its_element": {"Ru 4d": 0.7, "Pd 4d": 0.22, "Ga 4s": 0.036, "Ga 4p": 0.23}}, "structure": {"cell": {"a": 5.98, "c": 5.924}, "sites": [["Ru", "4c", 0, 0.5, 0], ["Pd", "2a", 0, 0, 0], ["Ga", "8f", 0.25, 0.25, 0.25]], "relaxed_in": "r²SCAN", "starting_structure": "a calculated one from the Alexandria database"}, "ground_state": {"method": "r²SCAN", "program": "our DFT code", "energy_above_hull_meV_per_atom": 85, "magnetic_order": "none"}, "notes_on_the_results": {"notes": ["Within 1.5 eV of the Fermi level the density of states, per eV and atom and averaged over about 0.1 eV, is highest (0.82) at −1.20 eV. Within 1.5 eV of the Fermi level it is lowest (0.26) at −0.55 eV."]}, "run_times": {"this_property": ["Our DFT code, r²SCAN single point with density of states (7 atoms, 9×9×9 k-mesh, 16×16×16 k-mesh for the density of states): 16 s on 16 vCPUs (Intel Xeon)."]}}